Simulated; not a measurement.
{"film": "amorphous InGaZnO₄ (cooled at 3 K/ps)", "defect": "none", "method": "Plane-wave PAW DFT in VASP 6.6.1, with the potentials In_d, Ga_d_GW, Zn, O and H, at 450 eV, in a periodic amorphous cell of about 72 metal atoms, made self-consistent at the one k-point (¼, ¼, ¼). Each run begins with a rough one in PBEsol, which in a charged cell gives a BRMIX warning, as it starts from neutral atoms. Every run is a single point at a structure that r²SCAN relaxed in our DFT code, in a cell that a learned potential had quenched. r²SCAN and LAK are meta-GGAs, and HSE06 is a screened hybrid. A quadrupole coupling, as NMR sees it, is C_Q = eQV_zz/h, where V_zz is the largest principal value in size of the electric field gradient at the nucleus, with the atoms at rest and no spin. η is that tensor's asymmetry, from 0 to 1, and near 1 the sign of C_Q means little. Q is 2.85783 for ²H, −25.58 for ¹⁷O, 772 for ¹¹⁵In, 107 for ⁷¹Ga and 122 for ⁶⁷Zn, in mb (Pyykkö, Mol. Phys. 116, 1328, 2018), the last good to 8%. The cores are frozen, so their polarisation is left out. Semicore r²SCAN frees the s and p shells under the metals' d shells, with their _sv_GW potentials at 520 eV. In, Ga and Zn count as bonded to O within 2.65, 2.35 and 2.5 Å, and to H within 2.45, 2.2 and 2.25, and H to O within 1.3.", "film's_making": "The film is modelled by 8 cubic, periodic and stoichiometric cells of 168 atoms, with no surface and no hydrogen of their own. A learned potential cooled each from a melt, at 3 K/ps from 1,900 to 700 K, at no pressure. r²SCAN relaxed the cells to zero pressure, though a cube keeps a shear stress of about 1 GPa, and aged them: it put a vacancy (neutral, and +2) or a proton at each O, or a hydride beside each metal atom, relaxed, undid that and relaxed again, and kept any form that was over 0.04 eV lower with no O–O or metal–metal bond. A wider search can still find lower ones. A sputtered or ALD film isn't made so, and its structure may differ.", "known_errors": "Against PySCF's r²SCAN with all electrons in 11 small molecules, the gradients at In, Ga and Zn were on average 10 to 12% too small with the usual potentials, and 2 to 4% with semicore ones, which free the next s and p shells. With either they were about 4% too small at O, and 3% too large at H. In four cells of amorphous InGaZnO₄, semicore potentials raised In's by 10%, Ga's by 9% and Zn's by 4%. No value here is corrected for that. In five defects' cells with the usual potentials, a cutoff of 600 eV or four k-points moved an element's in r²SCAN by under 1% on average. No larger cell was tried, and no second code has repeated a film.", "lab_check": "Against seven measured couplings of Zn, Ga and O in crystalline oxides and hydroxides, r²SCAN's median miss was 20%, which misses our bar of 15%, LAK's 20% and HSE06's 18%. r²SCAN's were 20 to 26% too small at three Ga, 43% at the one Zn, and up to 17% too large at three O. With semicore potentials, which we tried afterwards, its median miss was 18%. We found none at In or H, or in a film.", "series": "Quadrupole couplings: perfect cells of amorphous InGaZnO₄ (cooled at 3 K/ps)", "cell": {"name": "cell 3", "atoms": "In24 Ga24 Zn24 O96", "side_Å": 12.85, "film's_density_g/cm³": 5.88}, "¹¹⁵In": {"columns": "the atom (and its neighbours), its shortest and longest bonds in Å, C_Q in MHz in r²SCAN, LAK, HSE06 and semicore r²SCAN, and η in r²SCAN", "rows": ["0 (5 O) 1.98 2.32 -270 -269 -285 -278 0.86", "1 (6 O) 2.11 2.47 -123 -121 -130 -139 0.54", "2 (5 O) 2.08 2.39 177 175 189 194 0.81", "3 (6 O) 2.10 2.25 -200 -198 -212 -213 0.73", "4 (5 O) 2.07 2.21 218 215 228 243 0.38", "5 (6 O) 2.07 2.38 -98 -97 -102 -119 0.86", "6 (4 O) 2.01 2.14 297 292 312 321 0.46", "7 (6 O) 2.06 2.30 -180 -179 -191 -197 0.67", "8 (5 O) 2.05 2.26 152 149 164 164 0.79", "9 (5 O) 2.05 2.18 148 146 157 166 0.45", "10 (6 O) 2.05 2.42 276 274 290 289 0.85", "11 (6 O) 2.06 2.36 161 160 169 166 0.95", "12 (6 O) 2.10 2.37 176 174 183 189 0.58", "13 (6 O) 2.09 2.40 198 197 209 217 0.73", "14 (6 O) 2.12 2.27 120 119 127 137 0.84", "15 (6 O) 2.05 2.56 -382 -379 -404 -408 0.73", "16 (5 O) 2.06 2.20 -255 -252 -270 -276 0.71", "17 (5 O) 2.06 2.51 175 172 183 201 0.30", "18 (5 O) 2.11 2.18 -125 -124 -132 124 0.87", "19 (6 O) 2.07 2.29 200 198 211 217 0.32", "20 (6 O) 2.11 2.39 202 200 212 220 0.94", "21 (5 O) 2.03 2.27 -319 -316 -338 -339 0.28", "22 (6 O) 2.08 2.33 153 151 161 176 0.67", "23 (6 O) 2.10 2.51 -258 -255 -273 -287 0.55"], "mean_size_of_C_Q_MHz": {"all": {"r²SCAN": 203, "LAK": 201, "HSE06": 214, "semicore r²SCAN": 220}, "the 9 with 5 O": {"r²SCAN": 204, "LAK": 202, "HSE06": 216, "semicore r²SCAN": 221}, "the 14 with 6 O": {"r²SCAN": 195, "LAK": 193, "HSE06": 205, "semicore r²SCAN": 212}}}, "⁷¹Ga": {"columns": "the atom (and its neighbours), its shortest and longest bonds in Å, C_Q in MHz in r²SCAN, LAK, HSE06 and semicore r²SCAN, and η in r²SCAN", "rows": ["24 (4 O) 1.82 1.86 11.8 11.7 12.2 13.1 0.68", "25 (5 O) 1.87 2.13 -15.6 -15.8 -16.2 -16.4 0.48", "26 (5 O) 1.89 2.04 -8.6 -8.5 -8.9 -8.8 0.90", "27 (4 O) 1.83 1.91 -10.6 -10.6 -10.9 -11.8 0.89", "28 (4 O) 1.80 1.90 -20.8 -20.8 -21.6 -23.0 0.69", "29 (4 O) 1.83 1.98 22.1 22.5 22.8 23.8 0.40", "30 (5 O) 1.87 2.13 -15.0 -15.1 -15.8 -16.0 0.28", "31 (4 O) 1.79 1.90 13.3 13.4 13.8 14.3 0.43", "32 (4 O) 1.81 1.90 16.7 16.7 17.3 17.8 0.05", "33 (4 O) 1.80 1.87 -12.8 -12.7 -13.2 -13.6 0.97", "34 (4 O) 1.83 1.88 16.1 16.2 16.6 18.0 0.09", "35 (5 O) 1.85 2.22 -14.8 -15.0 -15.3 -16.1 0.54", "36 (4 O) 1.82 1.85 -8.9 -9.0 -9.5 -10.3 0.91", "37 (4 O) 1.84 1.87 -14.6 -14.4 -15.0 -16.2 0.90", "38 (5 O) 1.87 2.09 -7.5 -7.5 -7.7 -8.0 0.75", "39 (4 O) 1.84 1.88 7.3 7.4 7.6 8.1 0.47", "40 (4 O) 1.79 1.89 -21.0 -21.0 -21.9 -22.8 0.52", "41 (4 O) 1.81 1.95 17.1 17.2 17.8 18.7 0.72", "42 (5 O) 1.84 2.18 12.1 12.2 12.4 12.6 0.07", "43 (4 O) 1.81 1.92 16.4 16.5 17.1 18.1 0.66", "44 (5 O) 1.90 2.02 -16.4 -16.5 -17.0 -18.1 0.62", "45 (5 O) 1.91 2.14 -20.1 -20.2 -20.7 -21.6 0.33", "46 (5 O) 1.86 1.98 18.0 18.0 18.7 19.5 0.73", "47 (4 O) 1.82 1.90 18.8 18.9 19.7 20.4 0.47"], "mean_size_of_C_Q_MHz": {"all": {"r²SCAN": 14.9, "LAK": 14.9, "HSE06": 15.4, "semicore r²SCAN": 16.1}, "the 15 with 4 O": {"r²SCAN": 15.2, "LAK": 15.3, "HSE06": 15.8, "semicore r²SCAN": 16.7}, "the 9 with 5 O": {"r²SCAN": 14.2, "LAK": 14.3, "HSE06": 14.8, "semicore r²SCAN": 15.2}}}, "⁶⁷Zn": {"columns": "the atom (and its neighbours), its shortest and longest bonds in Å, C_Q in MHz in r²SCAN, LAK, HSE06 and semicore r²SCAN, and η in r²SCAN", "rows": ["48 (4 O) 1.96 2.12 25.7 26.4 26.0 27.0 0.14", "49 (4 O) 1.91 2.24 -32.1 -32.5 -33.5 -33.6 0.94", "50 (4 O) 1.93 2.05 28.6 29.3 29.1 29.8 0.62", "51 (4 O) 1.94 2.06 -15.0 -15.3 -15.4 -16.9 0.46", "52 (5 O) 2.02 2.10 14.4 14.8 14.3 15.0 0.41", "53 (4 O) 1.88 2.11 27.1 27.6 27.6 27.7 0.64", "54 (4 O) 1.89 2.10 25.3 25.6 25.8 24.8 0.54", "55 (4 O) 1.90 2.10 25.1 25.5 25.8 24.4 0.61", "56 (5 O) 1.93 2.22 -25.6 -26.0 -26.8 -26.8 0.27", "57 (4 O) 1.89 2.19 29.0 29.5 29.7 29.1 0.22", "58 (4 O) 1.90 2.00 -18.3 -18.4 -19.0 -19.3 0.54", "59 (4 O) 1.94 2.01 15.7 15.9 16.0 15.4 0.71", "60 (5 O) 1.97 2.42 20.8 21.4 21.0 22.4 0.85", "61 (4 O) 1.86 2.08 31.6 32.1 32.2 33.2 0.93", "62 (5 O) 1.97 2.28 18.0 18.4 18.6 18.8 0.73", "63 (4 O) 1.87 2.04 -26.3 -26.4 -27.3 -28.4 0.36", "64 (5 O) 1.92 2.38 -22.0 -22.3 -22.8 -22.3 0.63", "65 (4 O) 1.97 2.05 -17.2 -17.5 -17.8 -18.7 0.71", "66 (4 O) 1.88 2.36 39.2 40.0 39.9 40.7 0.81", "67 (4 O) 1.92 2.02 25.6 26.1 25.9 27.6 0.46", "68 (4 O) 1.92 2.04 -23.7 -24.2 -24.6 -24.8 0.84", "69 (5 O) 1.88 2.47 -26.9 -27.3 -28.0 -27.1 0.32", "70 (4 O) 1.91 1.98 -17.2 -17.4 -17.9 -17.2 0.82", "71 (4 O) 1.96 2.13 26.5 27.1 26.9 28.2 0.76"], "mean_size_of_C_Q_MHz": {"all": {"r²SCAN": 24.0, "LAK": 24.5, "HSE06": 24.7, "semicore r²SCAN": 25.0}, "the 18 with 4 O": {"r²SCAN": 25.0, "LAK": 25.4, "HSE06": 25.6, "semicore r²SCAN": 25.9}, "the 6 with 5 O": {"r²SCAN": 21.3, "LAK": 21.7, "HSE06": 21.9, "semicore r²SCAN": 22.1}}}, "¹⁷O": {"columns": "the atom (and its neighbours), its shortest and longest bonds in Å, C_Q in MHz in r²SCAN, LAK, HSE06 and semicore r²SCAN, and η in r²SCAN", "rows": ["72 (InGaZn2) 1.88 2.29 3.70 3.57 3.81 3.71 0.49", "73 (In3Zn) 2.11 2.17 3.52 3.31 3.71 3.52 0.38", "74 (In3Ga) 1.80 2.38 -3.24 -3.07 -3.38 -3.24 0.55", "75 (InGa2Zn) 1.95 2.24 -2.53 -2.41 -2.58 -2.53 0.51", "76 (InGaZn) 1.82 2.16 -4.99 -4.72 -5.21 -5.00 0.77", "77 (In3Zn) 1.99 2.36 3.18 3.01 3.35 3.18 0.07", "78 (In3Zn) 2.07 2.25 -1.74 -1.52 -1.94 -1.73 0.41", "79 (In2GaZn) 1.87 2.36 4.71 4.41 4.95 4.72 0.31", "80 (InGa2) 1.81 2.10 3.67 3.39 3.87 3.68 0.16", "81 (Ga2Zn) 1.81 1.93 5.24 4.81 5.46 5.25 0.48", "82 (InGa2) 1.79 2.25 4.95 4.56 5.19 4.97 0.80", "83 (InGaZn) 1.87 2.12 3.36 3.12 3.44 3.37 0.40", "84 (Ga2Zn2) 1.91 2.19 -3.24 -3.14 -3.37 -3.27 0.51", "85 (Ga2Zn2) 1.89 2.13 2.46 2.39 2.53 2.47 0.71", "86 (Ga2Zn) 1.86 2.00 3.18 3.03 3.32 3.19 0.73", "87 (InGa2) 1.86 2.11 4.85 4.48 5.08 4.86 0.29", "88 (InGaZn2) 1.85 2.42 -2.49 -2.33 -2.63 -2.51 0.91", "89 (In2GaZn) 1.96 2.35 2.85 2.78 2.95 2.85 0.84", "90 (InZn3) 1.90 2.32 -1.42 -1.27 -1.48 -1.40 0.26", "91 (Ga3) 1.86 1.88 6.35 5.95 6.57 6.38 0.17", "92 (In4) 2.09 2.39 2.43 2.21 2.60 2.42 0.69", "93 (In2Zn2) 1.96 2.33 -2.22 -2.07 -2.40 -2.24 0.96", "94 (In2Zn2) 1.97 2.18 -1.94 -1.84 -2.02 -1.96 0.39", "95 (InGaZn) 1.81 2.09 4.92 4.60 5.12 4.92 0.63", "96 (Ga2Zn) 1.83 1.97 5.91 5.51 6.11 5.92 0.33", "97 (In2GaZn) 1.86 2.42 5.19 4.79 5.46 5.19 0.50", "98 (InGaZn) 1.81 2.16 5.43 5.06 5.66 5.44 0.75", "99 (Ga2Zn) 1.89 2.02 -1.79 -1.69 -1.88 -1.81 0.54", "100 (InGaZn) 1.81 2.05 5.67 5.37 5.82 5.67 0.19", "101 (In2Ga) 1.84 2.11 5.98 5.55 6.25 5.98 0.04", "102 (Ga2Zn2) 1.90 2.18 3.99 3.76 4.16 3.99 0.30", "103 (GaZn3) 1.84 2.10 -2.86 -2.65 -3.02 -2.88 0.17", "104 (In2Zn2) 2.00 2.21 3.04 2.86 3.18 3.03 0.41", "105 (InZn3) 1.89 2.47 2.50 2.29 2.65 2.49 0.21", "106 (InGaZn) 1.84 2.22 -2.85 -2.71 -2.94 -2.86 0.63", "107 (In2GaZn) 1.80 2.47 2.14 1.86 2.34 2.14 0.12", "108 (InGa2Zn) 1.86 2.56 -3.21 -3.02 -3.35 -3.22 0.86", "109 (In2Ga2) 1.91 2.42 -4.02 -3.91 -4.08 -4.03 0.56", "110 (InGaZn2) 1.82 2.38 -3.44 -3.24 -3.56 -3.45 0.85", "111 (InGaZn2) 1.90 2.30 -3.20 -3.08 -3.35 -3.22 0.72", "112 (In2Zn2) 2.02 2.20 1.43 1.30 1.57 1.44 0.51", "113 (In2Zn2) 1.97 2.30 2.33 2.16 2.43 2.31 0.34", "114 (InZn3) 1.96 2.11 -2.84 -2.76 -2.88 -2.82 0.22", "115 (InGa2) 1.86 2.12 4.91 4.56 5.16 4.93 0.62", "116 (InGa2) 1.84 2.18 5.47 5.15 5.65 5.48 0.11", "117 (In3) 2.05 2.20 3.37 3.09 3.59 3.38 0.68", "118 (InGaZn2) 1.84 2.24 -2.82 -2.66 -2.97 -2.84 0.49", "119 (InGaZn2) 1.86 2.15 2.83 2.70 2.94 2.83 0.89", "120 (In2Zn) 1.89 2.06 5.61 5.20 5.84 5.59 0.52", "121 (In2Ga2) 1.85 2.39 -3.17 3.06 -3.27 3.17 1.00", "122 (In2GaZn) 1.90 2.23 -2.85 -2.69 -3.00 -2.85 0.78", "123 (In2GaZn) 1.85 2.51 3.73 -3.61 3.87 3.72 0.98", "124 (InGaZn2) 2.00 2.36 2.36 2.25 2.45 2.35 0.46", "125 (In2Ga) 1.84 2.15 5.21 4.92 5.41 5.21 0.24", "126 (In4) 2.16 2.40 1.31 1.16 1.44 1.30 0.40", "127 (InGaZn) 1.92 2.10 3.42 3.19 3.56 3.42 0.96", "128 (In2GaZn) 1.90 2.19 -2.18 -2.09 -2.26 -2.17 0.95", "129 (In2Ga) 1.97 2.10 4.43 4.12 4.67 4.43 0.12", "130 (In2Zn) 1.94 2.10 4.67 4.25 4.95 4.66 0.60", "131 (Ga3) 1.90 1.98 3.39 3.13 3.55 3.41 0.65", "132 (In2GaZn) 2.01 2.26 -2.22 -2.17 -2.33 -2.21 0.09", "133 (In3Ga) 1.83 2.34 -2.66 -2.45 -2.80 -2.65 0.75", "134 (InGa2Zn) 1.93 2.28 3.45 3.20 3.63 3.45 0.57", "135 (InGaZn2) 1.87 2.24 -3.47 -3.30 -3.63 -3.47 0.80", "136 (InGa2Zn) 1.89 2.23 -2.88 -2.74 -3.00 -2.89 0.75", "137 (Ga2Zn) 1.84 1.98 4.70 4.40 4.86 4.71 0.70", "138 (InGaZn) 1.79 2.10 4.69 4.24 4.94 4.70 0.47", "139 (InGa2Zn) 1.87 2.51 3.89 3.72 3.95 3.89 0.75", "140 (In2Ga) 1.83 2.18 4.57 4.09 4.92 4.58 0.85", "141 (InGaZn) 1.86 2.08 4.38 4.09 4.53 4.39 0.29", "142 (InGaZn) 1.85 2.07 5.21 4.84 5.42 5.22 0.37", "143 (Ga2Zn) 1.83 1.99 3.91 3.54 4.14 3.92 0.29", "144 (In2Zn) 1.94 2.10 5.79 5.45 6.02 5.79 0.47", "145 (InGa2) 1.87 2.15 5.03 4.64 5.29 5.04 0.02", "146 (In2Zn) 1.89 2.06 4.53 4.11 4.82 4.52 0.36", "147 (In3Ga) 1.84 2.19 1.92 1.83 1.99 1.91 0.67", "148 (In2GaZn) 2.02 2.20 3.10 2.77 3.39 3.11 0.62", "149 (InGaZn) 1.83 2.06 4.82 4.42 5.04 4.83 0.40", "150 (InGaZn) 1.83 2.05 5.91 5.52 6.12 5.90 0.34", "151 (In2Zn2) 2.04 2.22 -1.66 1.61 -1.78 -1.65 0.95", "152 (InGa2) 1.89 2.17 5.14 4.84 5.34 5.15 0.48", "153 (InGaZn) 1.88 2.09 4.28 3.94 4.44 4.29 0.52", "154 (InGaZn2) 1.82 2.24 2.31 2.07 2.49 2.31 0.69", "155 (InGa2) 1.84 2.24 4.16 3.80 4.43 4.19 0.16", "156 (In2Ga) 1.88 2.35 4.44 4.20 4.63 4.45 0.94", "157 (InGaZn) 1.82 2.13 4.57 4.26 4.73 4.57 0.65", "158 (GaZn2) 1.88 1.93 4.37 4.21 4.42 4.37 0.24", "159 (InGaZn2) 1.95 2.22 3.35 3.35 3.33 3.34 0.43", "160 (InGaZn2) 1.87 2.27 2.22 2.18 2.30 2.23 0.29", "161 (InGaZn) 1.87 2.15 5.33 5.06 5.47 5.33 0.45", "162 (In2Zn) 1.93 2.10 4.28 3.88 4.57 4.28 0.87", "163 (In2Ga2) 1.91 2.22 -3.01 -2.86 -3.14 -3.01 0.93", "164 (InGaZn) 1.87 2.06 4.35 4.02 4.58 4.36 0.41", "165 (InGaZn2) 1.85 2.14 2.27 2.15 2.39 2.27 0.91", "166 (In3Ga) 1.90 2.27 -2.87 -2.78 -2.92 -2.87 0.57", "167 (InGaZn2) 1.94 2.15 2.83 2.73 2.93 2.83 0.15"], "mean_size_of_C_Q_MHz": {"all": {"r²SCAN": 3.66, "LAK": 3.43, "HSE06": 3.82, "semicore r²SCAN": 3.66}, "the 44 with 3 metals": {"r²SCAN": 4.64, "LAK": 4.31, "HSE06": 4.84, "semicore r²SCAN": 4.64}, "the 52 with 4 metals": {"r²SCAN": 2.83, "LAK": 2.68, "HSE06": 2.96, "semicore r²SCAN": 2.83}}}, "run_times": ["r²SCAN ground state, with core levels and field gradients, in VASP (168 atoms): 847 s on 16 vCPUs (AMD EPYC).", "LAK ground state, with core levels and field gradients, in VASP (168 atoms): 971 s on 16 vCPUs (AMD EPYC).", "HSE06 ground state, with core levels and field gradients, in VASP (168 atoms): 2,916 s on 16 vCPUs (AMD EPYC).", "semicore r²SCAN ground state, with core levels and field gradients, in VASP (168 atoms): 1,972 s on 16 vCPUs (AMD EPYC)."]}